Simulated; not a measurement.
{"series": "CHC(O)O* + O* → CC(O)O* + OH*, on the clean faces of conductors", "what_changes": "the face", "about": "These values are gathered from the members' own records, and the series may have further members that aren't given here. A pair of members is compared in the methods that have both. The methods disagree on it if two put it in opposite orders, each by more than any stated margin, and it's otherwise too close to tell if one is within that margin. Signs are counted likewise. A percentage is null where the mean size is within the margin. Agreement between methods doesn't show that they're right.", "quantities": [{"quantity": "the reaction's energy, in eV", "methods_and_checks": ["Plane-wave PAW DFT. rev-vdW-DF2 made the structures and vibrations, from starts that learned potentials proposed, and r²SCAN+rVV10, optB88-vdW and RPBE are single points on those structures. optB88-vdW is close kin to rev-vdW-DF2, so their agreement shows little, and RPBE has no dispersion, so it binds large fragments too weakly. A star marks what is adsorbed. Each fragment is alone in its cell on a clean face, where a film that grows is crowded and rough. Energies are electronic, with no zero-point energy unless they say so. Against 9 binding energies of H, O and small molecules on Ru, Rh and Ir, derived from measurements, the mean absolute error was 0.33 eV (29% of the mean size) in rev-vdW-DF2, 0.49 (43%) in r²SCAN+rVV10, 0.33 (29%) in optB88-vdW and 0.29 (25%) in RPBE. In rev-vdW-DF2, all of them were too strong. RPBE's error is mostly that of NH₃ and two alkanes, which it binds too weakly or not at all. In rev-vdW-DF2, 7 differences between them of over 0.2 eV (0.61 on average) were 25% off, and 100% had the right sign. So rev-vdW-DF2 missed our pass mark (0.2 eV and 25%, with differences under 50% off and 85% right in sign). Trends between faces are barely tested. No measured case had a halogen, a precursor or a large ligand, or was on Mo or a compound."], "members": [{"member": "Ir(100)", "rev-vdW-DF2": 0.2, "r²SCAN+rVV10": 0.21, "optB88-vdW": 0.29, "RPBE": 0.06}, {"member": "Ir(211)", "rev-vdW-DF2": -0.19, "r²SCAN+rVV10": -0.22, "optB88-vdW": -0.14, "RPBE": -0.34}, {"member": "Mo(110)", "rev-vdW-DF2": 0.85, "r²SCAN+rVV10": 0.77, "optB88-vdW": 0.9, "RPBE": 1.11}, {"member": "Mo(321)", "rev-vdW-DF2": 0.25, "r²SCAN+rVV10": 0.26, "optB88-vdW": 0.24, "RPBE": 0.19}, {"member": "Rh(100)", "rev-vdW-DF2": 0.03, "r²SCAN+rVV10": 0.07, "optB88-vdW": 0.1, "RPBE": -0.18}, {"member": "Ru(10-15)", "rev-vdW-DF2": -0.23, "r²SCAN+rVV10": -0.21, "optB88-vdW": -0.21, "RPBE": -0.46}], "agreement": {"margin": 0.05, "all methods but RPBE": {"on_each_member's_sign": {"agree": 5, "disagree": 0, "too_close_to_tell": 1}, "on_each_pair's_order": {"agree": 13, "disagree": 0, "too_close_to_tell": 2}}, "all methods": {"on_each_member's_sign": {"agree": 5, "disagree": 1}, "on_each_pair's_order": {"agree": 13, "disagree": 0, "too_close_to_tell": 2}}, "r²SCAN+rVV10 against rev-vdW-DF2": {"on_each_member's_sign": {"agree": 5, "disagree": 0, "too_close_to_tell": 1}, "on_each_pair's_order": {"agree": 13, "disagree": 0, "too_close_to_tell": 2}, "mean_difference": -0.005, "mean_absolute_difference_as_percent_of_the_mean_size": 10.9, "mean_absolute_difference_in_changes_between_members_as_percent_of_their_mean_size": 10.9}, "optB88-vdW against rev-vdW-DF2": {"on_each_member's_sign": {"agree": 5, "disagree": 0, "too_close_to_tell": 1}, "on_each_pair's_order": {"agree": 13, "disagree": 0, "too_close_to_tell": 2}, "mean_difference": 0.045, "mean_absolute_difference_as_percent_of_the_mean_size": 16.6, "mean_absolute_difference_in_changes_between_members_as_percent_of_their_mean_size": 9.4}, "RPBE against rev-vdW-DF2": {"on_each_member's_sign": {"agree": 5, "disagree": 0, "too_close_to_tell": 1}, "on_each_pair's_order": {"agree": 13, "disagree": 0, "too_close_to_tell": 2}, "mean_difference": -0.0883, "mean_absolute_difference_as_percent_of_the_mean_size": 60.0, "mean_absolute_difference_in_changes_between_members_as_percent_of_their_mean_size": 42.2}}}, {"quantity": "the barrier, as the rise from the reactants to the highest of them, the top and the products, in eV", "methods_and_checks": ["Plane-wave PAW DFT. rev-vdW-DF2 made the structures and vibrations, from starts that learned potentials proposed, and r²SCAN+rVV10, optB88-vdW and RPBE are single points on those structures. optB88-vdW is close kin to rev-vdW-DF2, so their agreement shows little, and RPBE has no dispersion, so it binds large fragments too weakly. A star marks what is adsorbed. Each fragment is alone in its cell on a clean face, where a film that grows is crowded and rough. Energies are electronic, with no zero-point energy unless they say so. Against 15 barriers of small molecules on Ru, Rh, Ir and NiAl, derived from measurements (three are those of functionals that match molecular beams, one of them RPBE), the mean absolute error was 0.41 eV (46% of the mean size) in rev-vdW-DF2, 0.50 (55%) in r²SCAN+rVV10, 0.35 (39%) in optB88-vdW and 0.16 (18%) in RPBE. On average rev-vdW-DF2 put the 7 from the gas 0.56 eV (77%) too low, the 5 splittings on the surface 0.29 eV (31%) too low and the 3 recombinations 0.28 eV (22%) too high. In rev-vdW-DF2, 29 differences between them of over 0.2 eV (0.87 on average) were 58% off, and 86% had the right sign. So rev-vdW-DF2 missed our pass mark (0.2 eV and 25%, with differences under 50% off and 85% right in sign). RPBE met it. Trends between faces are barely tested. No measured case had a halogen, a precursor or a large ligand, or was on Mo or a silicide."], "members": [{"member": "Ir(100)", "rev-vdW-DF2": 0.73, "r²SCAN+rVV10": 0.77, "optB88-vdW": 0.79, "RPBE": 0.81}, {"member": "Ir(211)", "rev-vdW-DF2": 1.69, "r²SCAN+rVV10": 1.73, "optB88-vdW": 1.77, "RPBE": 1.89}, {"member": "Mo(110)", "rev-vdW-DF2": 1.4, "r²SCAN+rVV10": 1.41, "optB88-vdW": 1.49, "RPBE": 1.64}, {"member": "Mo(321)", "rev-vdW-DF2": 1.14, "r²SCAN+rVV10": 1.2, "optB88-vdW": 1.18, "RPBE": 1.17}, {"member": "Rh(100)", "rev-vdW-DF2": 0.83, "r²SCAN+rVV10": 0.92, "optB88-vdW": 0.87, "RPBE": 0.84}, {"member": "Ru(10-15)", "rev-vdW-DF2": 1.67, "r²SCAN+rVV10": 1.83, "optB88-vdW": 1.71, "RPBE": 1.65}], "agreement": {"margin": 0.05, "all methods but RPBE": {"on_each_member's_sign": {"agree": 6, "disagree": 0}, "on_each_pair's_order": {"agree": 14, "disagree": 1}}, "all methods": {"on_each_member's_sign": {"agree": 6, "disagree": 0}, "on_each_pair's_order": {"agree": 12, "disagree": 1, "too_close_to_tell": 2}}, "r²SCAN+rVV10 against rev-vdW-DF2": {"on_each_member's_sign": {"agree": 6, "disagree": 0}, "on_each_pair's_order": {"agree": 14, "disagree": 0, "too_close_to_tell": 1}, "mean_difference": 0.0667, "mean_absolute_difference_as_percent_of_the_mean_size": 5.4, "mean_absolute_difference_in_changes_between_members_as_percent_of_their_mean_size": 12.1}, "optB88-vdW against rev-vdW-DF2": {"on_each_member's_sign": {"agree": 6, "disagree": 0}, "on_each_pair's_order": {"agree": 14, "disagree": 0, "too_close_to_tell": 1}, "mean_difference": 0.0583, "mean_absolute_difference_as_percent_of_the_mean_size": 4.7, "mean_absolute_difference_in_changes_between_members_as_percent_of_their_mean_size": 5.1}, "RPBE against rev-vdW-DF2": {"on_each_member's_sign": {"agree": 6, "disagree": 0}, "on_each_pair's_order": {"agree": 12, "disagree": 0, "too_close_to_tell": 3}, "mean_difference": 0.09, "mean_absolute_difference_as_percent_of_the_mean_size": 7.8, "mean_absolute_difference_in_changes_between_members_as_percent_of_their_mean_size": 25.3}}}]}